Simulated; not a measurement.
{"formula": "Mg2PdAl6", "space_group": "P-3m1", "property": "optical response and colour of a metal", "method": {"name": "r²SCAN", "program": "dft", "known_error": "In our tests on 21 metals, its reflectance near 633 nm missed the measured one by 4 percentage points in the median, but by 19 to 28 in copper, TiN and AuAl₂, and in an earlier test by 38 in VN."}, "notes": ["The spectrum is that of independent particles, without local fields or spin–orbit coupling. The free electrons' damping isn't calculated, but taken as 0.1 eV. The transitions between bands are smeared by 0.1 eV, and their lifetimes, which would smooth peaks and dips, are left out.", "A reflectance is a flat surface's at normal incidence, and the colour is that of its mirror reflection in daylight. They and ε are means over polarisations. The film is free-standing and has that mean ε, and the sunlight is AM1.5G. The sphere is far smaller than the wavelength, and a value for a range is a mean over photon energy. The dip is the lowest clear local minimum from 390 to 750 nm, and its place is only rough.", "The lowest plasmon is taken as the first energy at which ε₁ rises through zero with an ε₂ under 2, or under 5 if that zero is sharp. The strongest peak of energy loss can lie far higher. Over 8 eV ε₁ often grazes zero, so the plasmon can be many eV wide, and another zero could have counted. Its energy hasn't been tested against measurement."], "structure": {"cell": {"a": 5.44, "c": 6.265}, "sites": [["Mg", "2d", "1/3", "2/3", 0.091], ["Pd", "1a", 0, 0, 0], ["Al", "6i", 0.1685, 0.8315, 0.6742]], "relaxed_in": "r²SCAN", "starting_structure": "a calculated one from the Alexandria database"}, "values": {"unscreened_plasma_energy_of_free_electrons_eV": 5.75, "least_unscreened_plasma_energy_over_polarisations_eV": 5.16, "polarisation_of_plasmon_and_onset": "across c", "lowest_plasmon_eV": 14.91, "interband_onset_eV": null, "reflectance_percent": {"450 nm": 73, "550 nm": 68, "633 nm": 72, "650 nm": 72}, "permittivity_at_633_nm": {"ε1": -17, "ε2": 30}, "dip_in_reflectance": {"wavelength_nm": 530, "reflectance_percent": 68}, "interband_ε2": {"0.5 eV": 86, "0.75 eV": 67, "1 eV": 63, "1.25 eV": 44, "1.5 eV": 40, "2 eV": 28, "3 eV": 15, "5 eV": 4.0}, "plasmonic_quality_−ε1/ε2_at_633_nm": 0.58, "colour_CIELAB": {"L*": 87, "a*": 3, "b*": -2, "C*": 4}, "sunlight_absorbed_by_an_opaque_piece_percent": 27, "daylight_through_a_10_nm_film_percent": 14, "width_of_hyperbolic_range_eV": 0.0, "absorption_of_a_small_sphere_in_water_um2_per_um3": {"400 to 700 nm": 8.9, "700 to 1350 nm": 2.8}, "mean_interband_ε2_from_800_to_2500_nm": 58}, "ground_state": {"method": "r²SCAN", "program": "dft", "energy_above_hull_meV_per_atom": 88, "magnetic_order": "none"}, "notes_on_the_results": {"notes": ["The free electrons' plasma energy is 5.75 eV (6.0 across c and 5.2 along c). The plasmon is given for light polarised across c, where the crystal conducts best. With the transitions between bands, the lowest plasmon lies at 14.91 eV, where that polarisation's ε₁ rises through zero and ε₂, with the free electrons' part, is 0.29.", "For light polarised across c, the ε₂ of the transitions between bands is already over 1 at 0.3 eV, the lowest energy that is looked at, so no onset is given. A clear window, in which it stays under 1 just above the plasmon, is looked for only where the plasmon lies under 5 eV.", "At 633 nm, depending on the polarisation, it reflects 74% across c and 68% along c, a contrast of 6 points.", "The absorption of a small sphere of it in water has no strong, clear peak between 0.5 and 5 eV, but rises to 88 μm² per μm³ by 5 eV. The sphere's plasmon needs ε₁ near −3.5 and a small ε₂.", "From 1.19 eV to 1.49 eV, ε₁ is negative for one polarisation and positive for another. But to count as hyperbolic it has to be larger in size than ε₂ in both, and no such range is 0.05 eV wide. Within that stretch it comes nearest at 1.36 eV, where ε is −30 + 43i across c and 5.3 + 41i along c."]}, "run_times": {"this_property": ["r²SCAN single point with independent-particle optics (9 atoms, 448 k-points, 83 bands, k·p interpolation between the k-points): 51 s on 4 vCPUs (AMD EPYC)."]}}